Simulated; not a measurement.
{"formula": "CaRhSi", "space_group": "P2_1/c", "property": "relaxed structure and formation energy", "method": {"name": "r²SCAN", "program": "dft", "known_error": "On alloys and other crystals with few anions or none in our tests, it missed measured formation enthalpies by 0.05 eV per atom and volumes by 1.5% on average. Its competing phases and elements may have used any of our builds. Put on one zero, their energies agreed within 0.13 meV per atom in nine of ten, but about one magnetic run in fifty ended in another state."}, "notes": ["A learned potential took the relaxation's first steps, and DFT finished it. No distortion of lower symmetry was looked for, except any that an order of spins or orbitals brings, so the crystal may be unstable against one.", "The hull is built from a list of measured and predicted phases of these elements, in the same method. Most of those were relaxed by a learned potential and then loosely by DFT, which in a few left the potential's cell as it was.", "In our tests the cohesive energies of 22 transition metals missed by 0.4 eV per atom on average, and a compound carries its elements' errors in proportion.", "The states at the Fermi level are averaged over about 0.1 eV.", "The formation energy is relative to fcc Ca, fcc Rh and diamond Si."], "structure": {"cell": {"a": 5.827, "b": 5.694, "c": 7.593, "beta": 114.38}, "sites": [["Ca", "4e", 0.2007, 0.1303, 0.3855], ["Rh", "4e", 0.3927, 0.6118, 0.3068], ["Si", "4e", 0.2378, 0.6269, 0.5437]], "relaxed_in": "r²SCAN", "before_relaxation": {"source": "a calculated one from the Alexandria database", "space_group": "P2_1/c", "cell": {"a": 5.824, "b": 5.697, "c": 7.634, "beta": 114.28}, "sites": [["Ca", "4e", 0.2016, 0.128, 0.3862], ["Rh", "4e", 0.3917, 0.6117, 0.3054], ["Si", "4e", 0.2307, 0.624, 0.5418]]}}, "values": {"formation_energy_eV_per_atom": -0.855, "energy_above_hull_meV_per_atom": 50, "cohesive_energy_eV_per_atom": 4.92, "band_gap_eV": 0.0, "states_at_fermi_level_per_eV_per_atom": 0.31, "unenhanced_sommerfeld_coefficient_mJ_per_K2_per_mol_of_atoms": 0.72, "density_g_per_cm3": 4.95, "volume_Å3_per_atom": 19.12, "magnetic_order": "none", "dimensions_of_bonding": 3, "is_polar": false, "nearest_neighbours_Å": {"Rh–Si": 2.32, "Ca–Rh": 2.94}, "neighbours": {"Ca": "6 Rh at 2.94 to 3.30 Å, 6 Si at 3.05 to 3.38 Å and 4 Ca (1 at 3.52, 2 at 3.72 and 1 at 3.75 Å)", "Rh": "3 Si (1 at 2.32, 1 at 2.35 and 1 at 2.40 Å), 6 Ca at 2.94 to 3.30 Å and 1 Rh at 2.96 Å", "Si": "3 Rh (1 at 2.32, 1 at 2.35 and 1 at 2.40 Å), 1 Si at 2.95 Å and 6 Ca at 3.05 to 3.38 Å"}, "lowest_mixture_of_other_formulas": [{"formula": "Ca3Rh2Si2", "space_group": "Pbcm", "share_of_atoms": 0.583, "formation_energy_eV_per_atom": -0.804, "structure_is_from": "Alexandria"}, {"formula": "CaRh2Si2", "space_group": "I4/mmm", "share_of_atoms": 0.417, "formation_energy_eV_per_atom": -1.046, "structure_is_from": "the Materials Project"}], "energy_above_that_mixture_meV_per_atom": 50}, "notes_on_the_results": {"notes": ["Another structure of this formula, one built by analogy with a form of CaCoSi, in space group P4/nmm, lies 38 meV per atom below the crystal. That structure has a formation energy of −0.893 eV per atom and 19.6 Å³ per atom, and is listed with 6 atoms in its primitive cell. On its own mesh of k-points, that structure's gap is zero in r²SCAN.", "No lower state came from starting with parallel spins."]}, "run_times": {"relaxation_and_ground_state": ["The learned potential PET-MAD, first guess at the structure, which DFT may not use (12 atoms): 12 s on 4 vCPUs (Intel Xeon).", "r²SCAN single point, 2 runs (12 atoms): 9 s (144 k-points, light settings) and 25 s (48 k-points, spin-polarised) on 4 vCPUs.", "r²SCAN single point, 3 runs (12 atoms): from 13 s (144 k-points, spin-polarised, light settings) to 16 s (420 k-points) on 16 vCPUs (Intel Xeon), summing to 43 s.", "r²SCAN relaxation (12 atoms, 160 k-points, 5 steps): 10 s on 16 vCPUs (Intel Xeon).", "r²SCAN single point with band energies (12 atoms, 210 k-points, bands at 272 k-points): 13 s on 16 vCPUs (Intel Xeon).", "Together these used 21 vCPU-minutes."]}}